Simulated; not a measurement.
{"formula": "Mg6IrAg2", "space_group": "P-3m1", "property": "electric field gradients and quadrupole couplings", "method": {"name": "r²SCAN", "program": "dft", "known_error": "These runs use's own PAW data, which differ from the ground state's."}, "notes": ["The gradients are for atoms at rest. Vzz is the tensor's principal value of largest size. A coupling is the size of eQVzz/h, for the isotope's tabulated quadrupole moment Q (Stone, IAEA, INDC(NDS)-0833, 2021). A site's number counts its element's sites in the structure's order.", "Spin–orbit coupling is left out, which can move the gradients at and beside Ir. In our tests it moved some heavy elements' by next to nothing, and Bi's in Bi₂Se₃ by over half."], "caution": "Some of these results are doubtful; see the notes after them.", "values": {"sites": {"Mg1": {"Vzz_1e21_V_per_m2": -0.74, "asymmetry": 0.0, "isotope": "25Mg", "quadrupole_coupling_size_MHz": 3.54, "highest_NQR_line_MHz": 1.06}, "Mg2": {"Vzz_1e21_V_per_m2": 1.2, "asymmetry": 0.0, "isotope": "25Mg", "quadrupole_coupling_size_MHz": 5.77, "highest_NQR_line_MHz": 1.73}, "Mg3": {"Vzz_1e21_V_per_m2": -0.41, "asymmetry": 0.0, "isotope": "25Mg", "quadrupole_coupling_size_MHz": 1.95, "highest_NQR_line_MHz": 0.586}, "Ir": {"Vzz_1e21_V_per_m2": -0.72, "asymmetry": 0.0, "Vzz_axis": "along c (towards a neighbouring Mg)", "isotope": "191Ir", "quadrupole_coupling_size_MHz": 14.3, "highest_NQR_line_MHz": 7.14}, "Ag": {"Vzz_1e21_V_per_m2": -1.49, "asymmetry": 0.0}}}, "structure": {"cell": {"a": 4.667, "c": 8.725}, "sites": [["Mg", "2c", 0, 0, 0.3005], ["Mg", "2d", "1/3", "2/3", 0.085], ["Mg", "2d", "1/3", "2/3", 0.4431], ["Ir", "1a", 0, 0, 0], ["Ag", "2d", "1/3", "2/3", 0.7674]], "relaxed_in": "r²SCAN", "starting_structure": "a calculated one from the Alexandria database"}, "ground_state": {"method": "r²SCAN", "program": "dft", "energy_above_hull_meV_per_atom": 100, "magnetic_order": "none"}, "notes_on_the_results": {"notes": ["At Ir, a coarser mesh of k-points changes the gradient by 12%.", "By Löwdin's projections in the DFT code, Ir's d orbitals hold 8.80 electrons, and dxy + dx²−y² − (dxz + dyz)/2 − dz² is 0.00, with z along the axis of Vzz. These counts move charge from anions to cations, so they compare only between sites with like neighbours, and to about 0.03 electron. A positive imbalance makes Vzz more positive, but uneven p orbitals, which aren't counted, often outweigh it.", "The gradient at Ir is less sure than the known error says.", "At Mg1, Mg2, Mg3 and Ag, a coarser mesh of k-points may change the gradient by up to a quarter, or by 0.04 × 10²¹ V/m² where it is small."]}, "run_times": {"this_property": ["r²SCAN single point with electric field gradients (9 atoms, 3,000 k-points): 90 s on 4 vCPUs (Intel Xeon).", "r²SCAN single point with electric field gradients on a coarser k-mesh as a check (9 atoms, 1,536 k-points): 38 s on 4 vCPUs (Intel Xeon).", "r²SCAN single point (9 atoms, 648 k-points): 26 s on 4 vCPUs (Intel Xeon).", "Together these used 10 vCPU-minutes."]}}